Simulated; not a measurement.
{"formula": "Ag4NiTeO6", "space_group": "P-1", "property": "effective masses", "method": {"name": "r²SCAN+U without spin–orbit coupling or phonons, as the bare bands' conductivity masses, averaged over each edge's carriers at 300 K", "program": "The DFT code and BoltzTraP2 26.3.1", "known_error": "We have no test on magnets, whose masses depend strongly on the functional and the U."}, "notes": ["A carrier's mass is the harmonic mean over directions.", "The distance to the next band is the least at one k-point, among the states within 0.1 eV of the edge.", "A density-of-states mass is that of one band with both spins which would hold as many carriers.", "The moments are held in their order, which a real crystal may have lost at 300 K. Another order, even of nearly the same energy, can halve or double a heavy mass.", "These masses can depend strongly on the U, and with the same U two codes differed by a quarter in one of our tests. Real carriers in such a crystal may hop as small polarons, which are left out.", "Coordinates of k are in the reciprocal axes of the conventional cell.", "The remaining notes are on the crystal's structure and ground state.", "In our tests on oxides of divalent Mn or Ni, the gap in r²SCAN with a U was mostly too narrow, by up to 1.8 eV.", "r²SCAN+U can choose the wrong magnetic order, or give one to a crystal that really has none."], "caution": "Some of these results are doubtful; see the notes after them.", "structure": {"cell": {"a": 5.329, "b": 7.962, "c": 8.112, "alpha": 76.73, "beta": 81.64, "gamma": 85.66}, "sites": [["Ag", "1a", 0, 0, 0], ["Ag", "1h", 0.5, 0.5, 0.5], ["Ag", "2i", 0.0064, 0.6514, 0.3475], ["Ag", "2i", 0.246, 0.0025, 0.6157], ["Ag", "2i", 0.4785, 0.8483, 0.1464], ["Ni", "2i", 0.2586, 0.5768, 0.9198], ["Te", "2i", 0.2269, 0.2697, 0.2331], ["O", "2i", 0.0238, 0.2217, 0.4516], ["O", "2i", 0.0461, 0.801, 0.8677], ["O", "2i", 0.0555, 0.5004, 0.163], ["O", "2i", 0.3709, 0.04, 0.2831], ["O", "2i", 0.4302, 0.3351, 0.0043], ["O", "2i", 0.4985, 0.6342, 0.6945]], "relaxed_in": "r²SCAN+U (U = 2.4 eV on Ni)", "starting_structure": "a guess, made by putting other elements into another crystal's structure, and relaxing or resizing it with learned potentials"}, "values": {"electron_mass_mₑ": 0.41, "electron_masses_by_direction_mₑ": {"at 10° from [011]": 0.29, "at 12° from [1−11]": 0.47, "at 18° from the normal to the bc plane": 0.56}, "electron_density_of_states_mass_mₑ": 0.3, "effective_density_of_conduction_states_at_300_K_per_cm3": 4.2e+18, "conduction_bottom_at": "Γ", "distance_to_the_next_conduction_band_of_its_spin_eV": 1.91, "distance_to_the_conduction_bottom_of_the_other_spin_eV": 0.04, "hole_mass_mₑ": 2.9, "hole_masses_by_direction_mₑ": {"at 10° from [10−1]": 2.2, "at 27° from a": 2.8, "at 17° from the normal to the ac plane": 4.6}, "hole_density_of_states_mass_mₑ": 4.2, "effective_density_of_valence_states_at_300_K_per_cm3": 2.1e+20, "valence_top_at": "near k = (−0.34, 0.35, 0.11)", "distance_to_the_next_valence_band_of_its_spin_eV": 0.02, "distance_to_the_valence_top_of_the_other_spin_eV": 0.12}, "ground_state": {"method": "r²SCAN+U", "program": "dft", "energy_above_hull_meV_per_atom": 0, "magnetic_order": "ferromagnetic", "kind_of_order_is_decided_in_this_method": false}, "notes_on_the_results": {"notes": ["HSE06 puts the valence top near k = (0.01, 0.38, 0.49), so the holes' masses may differ from these.", "The gap of these bands, 0.56 eV, is well under HSE06's, 1.47, but HSE06 can overstate the gaps of such compounds, so either may be the nearer.", "The real crystal may be a metal, without these band edges.", "The remaining notes are on the crystal's structure and ground state.", "The crystal's relaxation began in space group Cc with 24 atoms in the primitive cell, and didn't keep that symmetry.", "The magnetic order is undecided, since the lowest states are too close to rank with confidence.", "The gap depends on the order: in r²SCAN+U and on the same k-points, another state, with opposed spins and no net moment, has a gap that is 0.07 eV wider."]}, "run_times": {"this_property": ["r²SCAN+U single point with band energies, 9 runs (24 atoms, 112 k-points, spin-polarised): from 43 s (bands at 1 k-point) to 5.4 min (bands at 160 k-points) on 16 vCPUs, summing to 16 min.", "BoltzTraP2, band interpolation and Boltzmann transport (24 atoms, 10 bands, 610 irreducible k-points): 9 s on 4 vCPUs (AMD EPYC).", "Together these used 4.2 vCPU-hours."]}}